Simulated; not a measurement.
{"formula": "Sr4Al6CrO16", "space_group": "I-4m2", "property": "Raman spectrum", "method": {"name": "harmonic modes at Γ, from force constants, Born charges and Raman tensors by perturbation theory in r²SCAN, with Placzek's formula for a powder's areas at 532 nm and 300 K, off resonance", "program": "The DFT code, with our own scripts for the modes, their symmetries and their areas", "known_error": "In our tests on 40 insulators, half of 110 measured Raman lines were met within 1.4%, and nine in ten within 7%; none of those crystals had an imaginary mode at Γ."}, "notes": ["Strongest means of largest area. Widths aren't calculated, and a narrow line may stand taller.", "A mode whose frequency is imaginary or zero has no Raman strength.", "Only a few kinds of bond are examined in naming a mode's motion, so it may also stretch others.", "Polar modes are given at their transverse frequencies, with only the Raman area that is scattered within about 15 cm⁻¹ of those. Their longitudinal and oblique waves scatter at other frequencies, and are left out of the lines, the total and the shares.", "A negative frequency is an imaginary one.", "Stability away from Γ wasn't calculated.", "The remaining notes are on the crystal's structure and ground state.", "In a chromate or an alkali metal's vanadate, the gap in r²SCAN can be too wide, as four were by 15 to 23% in our tests."], "caution": "Some of these results are doubtful; see the notes after them.", "values": {"lines_allowed_by_symmetry": 50, "strongest_line_cm-1": null, "strongest_line_percent_of_area": null, "strongest_line_efficiency_1e-9_per_cm_per_sr": null, "total_efficiency_1e-9_per_cm_per_sr": null, "lines": [{"frequency_cm-1": -32, "symmetry": "E", "area_percent_of_strongest": null, "kinetic_energy_and_motion": "O 44%, Sr 41%"}, {"frequency_cm-1": 36, "symmetry": "B2", "area_percent_of_strongest": null, "kinetic_energy_and_motion": "Sr 73%, O 17%"}, {"frequency_cm-1": 79, "symmetry": "E", "area_percent_of_strongest": null, "kinetic_energy_and_motion": "Sr 54%, O 29%"}, {"frequency_cm-1": 83, "symmetry": "E", "area_percent_of_strongest": null, "kinetic_energy_and_motion": "O 81%"}, {"frequency_cm-1": 93, "symmetry": "B2", "area_percent_of_strongest": null, "kinetic_energy_and_motion": "O 39%, Cr 27%, Sr 23%"}, {"frequency_cm-1": 132, "symmetry": "B1", "area_percent_of_strongest": null, "kinetic_energy_and_motion": "Sr 66%, O 30%"}, {"frequency_cm-1": 133, "symmetry": "E", "area_percent_of_strongest": null, "kinetic_energy_and_motion": "O 66%, Al 21%"}, {"frequency_cm-1": 136, "symmetry": "B1", "area_percent_of_strongest": null, "kinetic_energy_and_motion": "O 59%, Sr 33%"}, {"frequency_cm-1": 146, "symmetry": "E", "area_percent_of_strongest": null, "kinetic_energy_and_motion": "Sr 82%"}, {"frequency_cm-1": 151, "symmetry": "A1", "area_percent_of_strongest": null, "kinetic_energy_and_motion": "Sr 89%"}, {"frequency_cm-1": 153, "symmetry": "E", "area_percent_of_strongest": null, "kinetic_energy_and_motion": "O 83%"}, {"frequency_cm-1": 159, "symmetry": "B2", "area_percent_of_strongest": null, "kinetic_energy_and_motion": "Sr 59%, O 24%, Al 17%"}, {"frequency_cm-1": 173, "symmetry": "E", "area_percent_of_strongest": null, "kinetic_energy_and_motion": "Sr 46%, O 35%, Al 19%"}, {"frequency_cm-1": 185, "symmetry": "B2", "area_percent_of_strongest": null, "kinetic_energy_and_motion": "Al 77%, O 23%"}, {"frequency_cm-1": 230, "symmetry": "E", "area_percent_of_strongest": null, "kinetic_energy_and_motion": "O 77%"}, {"frequency_cm-1": 240, "symmetry": "A1", "area_percent_of_strongest": null, "kinetic_energy_and_motion": "O 78%"}, {"frequency_cm-1": 298, "symmetry": "E", "area_percent_of_strongest": null, "kinetic_energy_and_motion": "O 99%"}, {"frequency_cm-1": 302, "symmetry": "B2", "area_percent_of_strongest": null, "kinetic_energy_and_motion": "O 98%"}, {"frequency_cm-1": 338, "symmetry": "B1", "area_percent_of_strongest": null, "kinetic_energy_and_motion": "O 100%"}, {"frequency_cm-1": 344, "symmetry": "B1", "area_percent_of_strongest": null, "kinetic_energy_and_motion": "O 100%"}, {"frequency_cm-1": 345, "symmetry": "A1", "area_percent_of_strongest": null, "kinetic_energy_and_motion": "O 100%"}, {"frequency_cm-1": 374, "symmetry": "E", "area_percent_of_strongest": null, "kinetic_energy_and_motion": "O 66%, Al 30%"}, {"frequency_cm-1": 375, "symmetry": "A1", "area_percent_of_strongest": null, "kinetic_energy_and_motion": "O 100%"}, {"frequency_cm-1": 378, "symmetry": "B2", "area_percent_of_strongest": null, "kinetic_energy_and_motion": "O 56%, Al 43%"}, {"frequency_cm-1": 378, "symmetry": "E", "area_percent_of_strongest": null, "kinetic_energy_and_motion": "O 78%, Al 15%"}, {"frequency_cm-1": 381, "symmetry": "E", "area_percent_of_strongest": null, "kinetic_energy_and_motion": "O 50%, Al 50%"}, {"frequency_cm-1": 387, "symmetry": "B2", "area_percent_of_strongest": null, "kinetic_energy_and_motion": "O 85%, Cr 15%"}, {"frequency_cm-1": 388, "symmetry": "B1", "area_percent_of_strongest": null, "kinetic_energy_and_motion": "O 93%"}, {"frequency_cm-1": 399, "symmetry": "E", "area_percent_of_strongest": null, "kinetic_energy_and_motion": "O 83%"}, {"frequency_cm-1": 406, "symmetry": "A1", "area_percent_of_strongest": null, "kinetic_energy_and_motion": "O 97%"}, {"frequency_cm-1": 413, "symmetry": "B2", "area_percent_of_strongest": null, "kinetic_energy_and_motion": "O 92%"}, {"frequency_cm-1": 480, "symmetry": "A1", "area_percent_of_strongest": null, "kinetic_energy_and_motion": "Al 88%"}, {"frequency_cm-1": 483, "symmetry": "B2", "area_percent_of_strongest": null, "kinetic_energy_and_motion": "Al 87%"}, {"frequency_cm-1": 514, "symmetry": "E", "area_percent_of_strongest": null, "kinetic_energy_and_motion": "Al 64%, O 35%"}, {"frequency_cm-1": 518, "symmetry": "A1", "area_percent_of_strongest": null, "kinetic_energy_and_motion": "Al 64%, O 35%"}, {"frequency_cm-1": 613, "symmetry": "E", "area_percent_of_strongest": null, "kinetic_energy_and_motion": "Al 83%, O 16%"}, {"frequency_cm-1": 622, "symmetry": "B2", "area_percent_of_strongest": null, "kinetic_energy_and_motion": "Al 84%, O 15%; stretches Al–O"}, {"frequency_cm-1": 682, "symmetry": "B1", "area_percent_of_strongest": null, "kinetic_energy_and_motion": "Al 81%, O 19%; stretches Al–O"}, {"frequency_cm-1": 684, "symmetry": "E", "area_percent_of_strongest": null, "kinetic_energy_and_motion": "Al 81%, O 18%; stretches Al–O"}, {"frequency_cm-1": 853, "symmetry": "B2", "area_percent_of_strongest": null, "kinetic_energy_and_motion": "O 77%, Al 23%; stretches Al–O"}, {"frequency_cm-1": 882, "symmetry": "A1", "area_percent_of_strongest": null, "kinetic_energy_and_motion": "O 100%; stretches Cr–O"}, {"frequency_cm-1": 887, "symmetry": "B2", "area_percent_of_strongest": null, "kinetic_energy_and_motion": "O 65%, Cr 35%; stretches Cr–O"}, {"frequency_cm-1": 897, "symmetry": "E", "area_percent_of_strongest": null, "kinetic_energy_and_motion": "O 65%, Cr 34%; stretches Cr–O"}, {"frequency_cm-1": 899, "symmetry": "E", "area_percent_of_strongest": null, "kinetic_energy_and_motion": "O 75%, Al 25%; stretches Al–O"}, {"frequency_cm-1": 909, "symmetry": "B2", "area_percent_of_strongest": null, "kinetic_energy_and_motion": "O 77%, Al 23%; stretches Al–O"}, {"frequency_cm-1": 941, "symmetry": "E", "area_percent_of_strongest": null, "kinetic_energy_and_motion": "O 74%, Al 26%; stretches Al–O"}, {"frequency_cm-1": 952, "symmetry": "A1", "area_percent_of_strongest": null, "kinetic_energy_and_motion": "O 90%; stretches Al–O"}, {"frequency_cm-1": 959, "symmetry": "B2", "area_percent_of_strongest": null, "kinetic_energy_and_motion": "O 89%; stretches Al–O"}, {"frequency_cm-1": 985, "symmetry": "E", "area_percent_of_strongest": null, "kinetic_energy_and_motion": "O 80%, Al 20%; stretches Al–O"}, {"frequency_cm-1": 989, "symmetry": "A1", "area_percent_of_strongest": null, "kinetic_energy_and_motion": "O 81%, Al 19%; stretches Al–O"}], "optical_modes_by_where_symmetry_allows_them": {"Raman": "10A1 + 6B1", "Raman and infrared": "14B2 + 20E", "neither Raman nor infrared": "8A2"}, "mean_electronic_permittivity": 2.64}, "structure": {"cell": {"a": 9.402, "c": 9.552}, "sites": [["Sr", "8g", 0.2435, 0.2435, 0], ["Al", "2a", 0, 0, 0], ["Al", "2b", 0, 0, 0.5], ["Al", "8i", 0.2485, 0, 0.2532], ["Cr", "2c", 0, 0.5, 0.25], ["O", "8h", 0.3388, 0.8388, 0.25], ["O", "8i", 0.1553, 0, 0.0966], ["O", "8i", 0.1635, 0, 0.4145], ["O", "8i", 0.3572, 0, 0.8507]], "relaxed_in": "r²SCAN", "starting_structure": "a calculated one from the Materials Project"}, "ground_state": {"method": "r²SCAN", "program": "dft", "energy_above_hull_meV_per_atom": 8, "magnetic_order": "none"}, "notes_on_the_results": {"notes": ["Its lines under 50 cm⁻¹ aren't counted among the strongest, in the shares or in the efficiencies. They lie close to the laser's own line, and their areas go nearly as the inverse square of an unsure frequency. As calculated, and in percent of the strongest line above 50 cm⁻¹, the area is 6 at 36 cm⁻¹.", "By the unsettled areas, the line of largest area above 50 cm⁻¹, at 882 cm⁻¹ and of symmetry A1, has an efficiency of 63.3 × 10⁻⁹ per cm and steradian, and 39% of the area of all the transverse lines above 50 cm⁻¹. Together, they have 164 × 10⁻⁹ per cm and steradian.", "No strongest line or area counts as a value, since the structure is unstable as calculated.", "In the vibration at 882 cm⁻¹, with the largest move of an atom taken as 0.1 Å, the first-order changes of length include +0.10 Å for Cr–O (1.65 Å long) and −0.06 to 0.00 Å for Sr–O (2.60 to 2.90 Å long, and changing most at 2.90).", "For the three strongest lines above 50 cm⁻¹ by the unsettled areas, the sites with at least 15% of the kinetic energy are: O4 (100%) in the A1 line at 882 cm⁻¹; O4 (64%) and Cr (34%) in the E line at 897 cm⁻¹; O4 (50%) and O2 (40%) in the B1 line at 338 cm⁻¹. An element's sites are numbered in the structure's order.", "With a least direct gap of only 2.81 eV in r²SCAN, the Raman strengths are rough, and in our test a gap of 1.2 eV gave ZnO the wrong strongest line. They grow fast as a gap narrows, so any error in the gap shows in them, and a laser of 2.33 eV that is near the real gap, or above it, gives other strengths, by resonance.", "An imaginary frequency means that in r²SCAN the crystal would distort along that vibration. Moving the atoms along the vibration at 67i cm⁻¹ would lower the space group to I-4.", "An imaginary mode, A2 at 67i cm⁻¹, isn't Raman-active, and so isn't among the lines.", "The remaining notes are on the crystal's structure and ground state.", "The crystal lies 8 meV per atom above another structure of this formula, in space group Pna2_1."]}, "run_times": {"this_property": ["r²SCAN DFPT Γ-point phonons, permittivity and Born charges with their ground state (27 atoms, 32 k-points, further k-points of its own for the field's response): 57 s on 16 vCPUs (AMD EPYC).", "r²SCAN DFPT Raman tensors and χ⁽²⁾ with their ground state (27 atoms, 3×3×3 k-mesh, further k-points of its own for the field's response): 55 s on 16 vCPUs (Intel Xeon).", "Together these used 30 vCPU-minutes."]}}